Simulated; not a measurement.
{"formula": "Ba4Cu3Ge20", "space_group": "Pm-3n", "property": "relaxed structure and ground state", "method": {"name": "PBE", "program": "dft", "in_general": "The crystal is relaxed with density functional theory in a plane-wave PAW code, using PBE, a GGA functional, with spin. DFT starts from a learned potential's guess (PET-MAD or PET-OMat) where that lies near the starting structure, and from the starting structure too where the guess goes far. A few collinear magnetic orders are tried wherever a moment survives, and the relaxation keeps the starting symmetry unless such an order lowers it. All this is at 0 K, for perfectly ordered crystals, without zero-point energy, spin–orbit coupling, a Hubbard U or long-range dispersion forces."}, "structure": {"cell": {"a": 10.804}, "sites": [["Ba", "2a", 0, 0, 0], ["Ba", "6c", 0.25, 0, 0.5], ["Cu", "6d", 0.25, 0.5, 0], ["Ge", "16i", 0.183, 0.183, 0.183], ["Ge", "24k", 0, 0.1194, 0.3173]], "relaxed_in": "PBE", "starting_structure": "a measured one from the Crystallography Open Database", "before_relaxation": {"space_group": "Pm-3n", "cell": {"a": 10.676}, "sites": [["Ba", "2a", 0, 0, 0], ["Ba", "6c", 0.25, 0, 0.5], ["Cu", "6d", 0.25, 0.5, 0], ["Ge", "16i", 0.1832, 0.1832, 0.1832], ["Ge", "24k", 0, 0.1194, 0.3148]]}}, "values": {"volume_Å3_per_atom": 23.35, "density_g_per_cm3": 5.77, "formation_energy_eV_per_atom": -0.287, "band_gap_eV": 0.0, "magnetic_order": "none"}, "measured": ["Measured at an unlisted temperature: a = 10.676 Å (Johnsen et al., Chemistry of Materials 18, 4633, 2006; COD 4002394). The relaxed volume is 3.6% larger. In the measured cell, the relaxed fractional coordinates put every atom within 0.03 Å of its measured place."], "notes_on_the_results": {"notes": ["Relaxed Ba₄Cu₃Ge₂₀: space group Pm-3n, 54 atoms in the primitive cell, 23.35 Å³ per atom, 5.77 g/cm³", "Neighbours: Ba1 has 20 Ge (8 at 3.42 and 12 at 3.66 Å). Ba2 has 20 Ge (8 at 3.59, 8 at 4.02 and 4 at 4.18 Å) and 4 Cu at 3.82 Å. Cu has 4 Ge at 2.43 Å and 4 Ba at 3.82 Å. Ge1 has 4 Ge (1 at 2.51 and 3 at 2.55 Å), 4 Ba (1 at 3.42 and 3 at 4.02 Å) and 3 Cu at 4.02 Å [6 more Ge at 3.95 to 4.04 Å]. Ge2 has 1 Cu at 2.43 Å, 3 Ge (2 at 2.55 and 1 at 2.58 Å) and 4 Ba (2 at 3.59, 1 at 3.66 and 1 at 4.18 Å) [7 more Ge at 3.95 to 4.08 Å].", "Formation energy: −0.287 eV per atom, from bcc Ba (space group Im-3m), fcc Cu (space group Fm-3m) and Ge (space group Fd-3m).", "Magnetism: no moments survive from a start with parallel spins.", "Band gap (PBE): none, so it is a metal. The density of states at the Fermi level, averaged over about 0.1 eV, is 0.31 per eV per atom."]}, "run_times": {"this_calculation": ["The learned potential PET-MAD, first guess at the structure, which DFT may not use (54 atoms): 14 s on 4 vCPUs (AMD EPYC).", "PBE single point, 3 runs (54 atoms): from 18 s (32 k-points, spin-polarised, light settings) to 49 s (3×3×3 k-mesh, spin-polarised) on 16 vCPUs, summing to 87 s.", "PBE single point (54 atoms, 32 k-points, light settings): 58 s on 4 vCPUs (AMD EPYC).", "PBE relaxation (54 atoms, 32 k-points, 5 steps): 31 s on 16 vCPUs (Intel Xeon).", "PBE single point with band energies (54 atoms, 54 k-points, bands at 19 k-points): 41 s on 16 vCPUs (Intel Xeon).", "Together these used 47 vCPU-minutes."]}}